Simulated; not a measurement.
{"formula": "HfW3Fe8", "space_group": "P3m1", "property": "Bader charges", "method": {"name": "r²SCAN, with Bader's analysis of the density", "program": "our DFT code", "known_error": "In our tests on over 100 crystals, our DFT code's and VASP's mean charges of an element differed by 0.01 e in the median, and by about 0.3 e at most, in perchlorates, where our DFT code's match a calculation with all the electrons."}, "notes": ["Sites are numbered by element in the order of the structure's list, and are given only where an element's atoms differ by 0.05 e or more.", "A Bader charge is not an oxidation state: in a salt it's usually smaller, and in an alloy it also counts how the atoms share the space.", "Our own script averages the atoms' charges, and gives any maximum of the density on a bond between two like atoms of a non-metal or metalloid to those atoms.", "Electrons between the atoms, as in an electride, count as an atom's unless the density has a maximum there.", "The values leave out spin–orbit coupling.", "The remaining notes are on the crystal's structure and ground state.", "r²SCAN puts the magnetic metals Cr, Fe and Co too low in energy beside many of their compounds, so one that has been made can seem unstable, most of all where that element is among its competing phases.", "r²SCAN can give a metal moments that are too large, or that the real one lacks, and can choose the wrong order."], "values": {"mean_charges_e": {"Hf": 1.52, "W": 0.08, "Fe": -0.22}, "charges_of_unlike_sites_e": {"W1": 0.12, "W2": 0.21, "W3": -0.09, "Fe1": -0.1, "Fe2": -0.34, "Fe3": -0.27, "Fe4": -0.17}, "mean_basin_volumes_Å3": {"Hf": 12.8, "W": 17.2, "Fe": 11.9}}, "structure": {"cell": {"a": 4.833, "c": 7.883}, "sites": [["Hf", "1a", 0, 0, 0], ["W", "1a", 0, 0, 0.3889], ["W", "1b", "1/3", "2/3", 0.4969], ["W", "1b", "1/3", "2/3", 0.8646], ["Fe", "1c", "2/3", "1/3", 0.4366], ["Fe", "1c", "2/3", "1/3", 0.9352], ["Fe", "3d", 0.4972, 0.5028, 0.1897], ["Fe", "3d", 0.8356, 0.1644, 0.6851]], "relaxed_in": "r²SCAN", "starting_structure": "a calculated one from the Alexandria database"}, "ground_state": {"method": "r²SCAN", "program": "our DFT code", "energy_above_hull_meV_per_atom": 136, "magnetic_order": "ferromagnetic"}, "run_times": {"this_property": ["Our DFT code, r²SCAN single point with Bader charges (12 atoms, 800 k-points, spin-polarised): 64 s on 16 vCPUs (AMD EPYC)."]}}